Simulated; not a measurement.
{"what": "the Ga 2p, Si 2p and O 1s XPS lines at a defect", "defect": "a vacancy of N", "place": "0.6 Å into the GaN from interface 2, GaN(1-100) under SiO₂", "stack": "SiO₂ on GaN(1-100)", "series": ["XPS lines: the N vacancy in a stack of SiO₂ on GaN(1-100), by its depth at interface 2, GaN(1-100) under SiO₂"], "model": "The clean cell has 269 atoms and is 12.7 × 10.4 Å in the plane. It repeats 13 Å of GaN and 12 Å of amorphous SiO₂, with no vacuum. In the plane the GaN has r²SCAN's lattice constant (a = 3.184 Å). The film is one small, fully bonded network of about 2.2 g/cm³, which stands in for the glass. Each face has seven Ga–O and seven N–Si bonds to the film. The cell is one of 48 networks that were annealed by switching bonds under a model of springs, with four H atoms on chosen sorts of site. The learned potential PET-MAD relaxed the lowest, and r²SCAN chose among eight for a low energy, a clean gap, a small field in the channel and a usual density. The cell was aged until 47 anneals and pushes with PET-MAD proposed nothing that r²SCAN put 0.01 eV lower. r²SCAN then relaxed its atoms and its period. A real interface has many local structures, and this is only one.", "method": "XPS binding energies by ΔSCF in VASP 6.6.1, with plane waves to 420 eV and PAW potentials, in the screened hybrid HSE06, the meta-GGA r²SCAN and the GGA PBEsol, each self-consistent. A binding energy is the total energy with one core electron taken from one atom, less the ground state's, with the atoms held. The valence electrons relax about the hole. The hole is spherical and has no spin, and the other core electrons are frozen, so there are no multiplets, spin–orbit splittings, satellites or widths. The structures were relaxed beforehand in our DFT code's HSE06. The runs have the one k-point (¼, ¼, ¼). The electron leaves the cell, and the hole's periodic images are removed by this study's own solution of Komsa and Pasquarello's model, with the layers' calculated optical permittivities. That leaves a lone hole at its nearest interface, with the thick layer on each side going on for ever, and with any layer of under 8.5 Å between them as it is. No layer has free carriers. The defect has the lowest form that a search found near its site, from starts that were built by rule or proposed by learned potentials. It's named as it was built, and its bonds show what it became. Only a few of the added and near atoms have a hole. Most near ones were picked for a bond to an added atom or for the largest change of their potential in our DFT code, so they aren't typical. Each charge has the spin that a search for lower electronic states found in our DFT code, and keeps it with the hole. Of the charges that stayed at the defect, those given are up to three that HSE06 has lowest as the Fermi level crosses the gap of GaN, with the one at its top, and the neutral one of a bare O vacancy. None under −4 was tried, and those over +4 only for some impurities and added protons. The defect's own images are removed by that model too, with static permittivities, and its cell is lined up with the clean stack at the far atoms. The PAW files are Ga_d, H, N, O and Si_GW. VASP's warning from BRMIX comes once, as a charged cell's run starts from neutral atoms' densities, and is harmless there. Where mixing didn't settle, a run went on by direct minimisation, and any error from FEXCP is that first try's.", "known_errors": "Against measurements, this study's HSE06 values (r²SCAN's at metals) were off on average by 0.32 eV (28.4%) in 55 shifts of atoms at interfaces or defects (with the right sign in 50 of the 51 of 0.3 eV or more), 0.33 eV (12.1%) in 16 shifts between layers (with the right sign in 16 of the 16 of 0.3 eV or more) and 0.42 eV (42% of a typical shift of 1 eV) in 38 lines counted from another element's or from a metal's Fermi level. Our marks are 25% with nine right signs in ten for each of the first two groups, and 0.5 eV for the third. By those, the first misses. Without GeO₂'s values, whose miss led us to change Ge's PAW file, the first group was 0.29 eV (26.6%) off, and the first misses. 49 more measured values have no calculated one. A measured peak's assignment to a bonding is itself often inferred, and some were measured on another shell, as Ga's and Ge's 3d. Of the shifts in the first two groups, Ga's 6 were 0.39 eV (55%) off, too small; Si's 36 were 0.20 eV (10.8%) off; O's 12 were 0.50 eV (32.1%) off. As a test of the frozen core, HSE06's shifts between gas molecules were set against all-electron ΔSCF in PySCF: Ga 2p was, on average over 2 shifts, 0.08 eV (5%) too large; Si 2p was, on average over 5 shifts, 0.26 eV (12%) too large; O 1s was, on average over 15 shifts, 0.02 eV (1%) off. In r²SCAN, a cell of twice the area moved six shifts in three clean stacks by up to 0.04 eV (4% of a shift of 1 eV), and a 4 × 4 mesh of k-points by up to 0.01. A shift between two layers includes this model's interface dipole. Its error can only be judged from the band offsets, which have the functional's own error too. Over this study's defects the size checks average 0.02, 0.03 and 0.07 eV at charges 0, ±1 and ±2 (about 9, 3 and 6% of the initial-state changes), though far-reaching forms have none. At ±3 and ±4, where few have one, the correction for the defect's images averages 0.4 eV (25%). No higher charge has one, so those are the least sure. ", "notes": ["With the defect in charge +3, a neighbouring O has moved into the vacant site; O257 lies 2.7 Å from its own site in the clean stack; O257 has moved onto the site of N4.", "With the defect in charge +1, a neighbouring O has moved into the vacant site; O223 has moved onto the site of N4.", "No value is given where the far atoms' levels don't move as a lone hole would move them, so that its images can't be removed. That is so in r²SCAN for Ga3 in charge +3.", "No value is given where the hole pulls an empty level under the filled ones, and draws electrons into it, which sudden photoemission need not do. That is so in PBEsol for Ga3 in charge +3."], "conventions": "A shift is positive where the binding energy is higher, and counts from a layer's mean line in the clean stack: Ga 2p from that of the GaN and Si 2p and O 1s from that of the amorphous SiO₂. A mean line is that of the layer's regular inner atoms, with their mean initial state and the mean screening of up to three of them. A shift's initial-state part is that of the core's Kohn–Sham level in the ground state, and its final-state part is the rest, which comes from how the hole is screened. Each binding energy is calculated as a difference from the same line in a gas, and put on an absolute scale by the measured Si 2p at 107.3 eV in SiH₄ (as given in Ozaki, arXiv:1607.05544, 2016) and O 1s at 539.9 eV in H₂O (as given in Huang, J. Chem. Theory Comput., 20, 7990, 2024). A shift uses no measured value. The valence edge of GaN is its bulk's, at the layer's middle in the clean stack, in each functional's own bands, and a crystal's includes spin–orbit coupling. Its distance from this cell's last filled level is our DFT code's, with r²SCAN's for PBEsol. A measurement from the Fermi level is higher by that level's height over the edge. An IAO charge is an atom's charge in our DFT code's intrinsic atomic orbitals, in HSE06, without the hole. Atoms keep their numbers in the clean stack. A depth counts from the plane that divides two layers, which an interface's own atoms can lie on either side of. Both interfaces are GaN(1-100) under SiO₂. Added atoms follow the last. A change is an atom's binding energy with the defect, less its own in the clean stack. Places in Å count from the defect's centre, with z across the layers. In the model of the images the defect is three Gaussian charges of either sign, at that centre and 4 Å above and below it, which add up to its own and are fitted to the far atoms' levels. A size check is what a cell of twice the area, relaxed again, would add to a line's initial-state part, going by the potential at that atom in our DFT code's HSE06. The values don't include it.", "mean_lines_of_the_clean_stack": [{"line": "Ga 2p", "layer": "GaN", "inner_atoms": 48, "of_which_a_hole_counts_in_the_mean": 1, "shift_eV": "the zero", "Ga 2p binding energy from the valence edge of GaN, less that of gaseous GaCl₃ from the vacuum, eV": {"HSE06": -11.11, "r²SCAN": -10.53, "PBEsol": -10.19}, "standard_deviation_of_their_initial_state_shifts_in_PBEsol_eV": 0.05, "slope_of_the_layer's_initial_state_shifts_along_z_in_PBEsol_eV_per_nm": 0.0, "part of the line that is screening by the other layers, in the continuum model, eV": 0.05}, {"line": "Si 2p", "layer": "amorphous SiO₂", "inner_atoms": 19, "of_which_a_hole_counts_in_the_mean": 3, "shift_eV": "the zero", "Si 2p binding energy from the valence edge of GaN, eV": {"HSE06": 100.63, "r²SCAN": 101.19, "PBEsol": 101.28}, "standard_deviation_of_their_initial_state_shifts_in_PBEsol_eV": 0.22, "slope_of_the_layer's_initial_state_shifts_along_z_in_PBEsol_eV_per_nm": 0.37, "part of the line that is screening by the other layers, in the continuum model, eV": -0.16}, {"line": "O 1s", "layer": "amorphous SiO₂", "inner_atoms": 36, "of_which_a_hole_counts_in_the_mean": 3, "shift_eV": "the zero", "O 1s binding energy from the valence edge of GaN, eV": {"HSE06": 529.73, "r²SCAN": 530.36, "PBEsol": 530.69}, "standard_deviation_of_their_initial_state_shifts_in_PBEsol_eV": 0.16, "slope_of_the_layer's_initial_state_shifts_along_z_in_PBEsol_eV_per_nm": 0.37, "part of the line that is screening by the other layers, in the continuum model, eV": -0.13}], "the_same_atoms_in_the_clean_stack": [{"atom": "Ga3", "place": "0.6 Å into the GaN from interface 2", "bonds_angstrom": {"O257": 1.815, "N27": 1.964, "N20": 1.975, "N4": 1.992}, "iao_charge": 0.96, "Ga 2p shift, eV": {"HSE06": 0.2, "r²SCAN": 0.18, "PBEsol": 0.18}, "parts_of_PBEsol's_shift_eV": {"initial_state": -0.19, "final_state": 0.37}}, {"atom": "Si186", "place": "1.0 Å into the amorphous SiO₂ from interface 2", "bonds_angstrom": {"O238": 1.591, "O223": 1.594, "O230": 1.636, "N4": 1.812}, "iao_charge": 1.72, "Si 2p shift, eV": {"HSE06": -0.8, "r²SCAN": -0.82, "PBEsol": -0.8}, "parts_of_PBEsol's_shift_eV": {"initial_state": -0.25, "final_state": -0.55}}, {"atom": "O257", "place": "1.1 Å into the amorphous SiO₂ from interface 2", "bonds_angstrom": {"Si184": 1.611, "Ga3": 1.815}, "bond_angles_degrees": [131], "iao_charge": -0.87, "O 1s shift, eV": {"HSE06": -1.43, "r²SCAN": -1.44, "PBEsol": -1.4}, "parts_of_PBEsol's_shift_eV": {"initial_state": -0.41, "final_state": -0.99}}], "with_the_defect": [{"charge": "+3", "net_spin_moment_mu_B": 0, "Fermi levels at which our DFT code's HSE06 has it lowest of the charges that stayed at the defect, in eV over the valence edge of GaN where that layer comes nearest, in a gap of 3.21 eV": [0.0, 1.19], "place": "0.6 Å into the GaN from interface 2", "new_bonds_angstrom": {"Si184–O215": 1.76, "Si186–O257": 1.78}, "broken_bonds_angstrom": {"Si184–O257": 3.92}, "atoms_with_a_hole": [{"atom": "Ga3", "which": "2.0 Å from the defect's centre", "place": "0.9 Å into the GaN from interface 2", "bonds_angstrom": {"N27": 1.852, "N20": 1.864, "O257": 1.896}, "bond_angles_degrees": [115, 115, 122], "iao_charge": 1.05, "Ga 2p shift, eV": {"HSE06": 2.97}, "change_eV": {"HSE06": 2.77}, "size_check_eV": 0.01}, {"atom": "Si186", "which": "2.1 Å from the defect's centre", "place": "1.3 Å into the amorphous SiO₂ from interface 2", "bonds_angstrom": {"O223": 1.58, "O230": 1.615, "O238": 1.622, "O257": 1.776}, "iao_charge": 1.8, "Si 2p shift, eV": {"HSE06": 1.79, "r²SCAN": 1.68, "PBEsol": 1.57}, "parts_of_PBEsol's_shift_eV": {"initial_state": 2.14, "final_state": -0.57}, "change_eV": {"HSE06": 2.58, "r²SCAN": 2.5, "PBEsol": 2.37}, "parts_of_PBEsol's_change_eV": {"initial_state": 2.38, "final_state": -0.01}, "size_check_eV": -0.01}, {"atom": "O257", "which": "0.5 Å from the defect's centre", "place": "0.2 Å into the GaN from interface 2", "bonds_angstrom": {"Si186": 1.776, "Ga3": 1.896}, "bond_angles_degrees": [139], "iao_charge": -0.78, "O 1s shift, eV": {"HSE06": 1.91, "r²SCAN": 1.73, "PBEsol": 1.57}, "parts_of_PBEsol's_shift_eV": {"initial_state": 3.62, "final_state": -2.05}, "change_eV": {"HSE06": 3.34, "r²SCAN": 3.17, "PBEsol": 2.97}, "parts_of_PBEsol's_change_eV": {"initial_state": 4.03, "final_state": -1.06}, "size_check_eV": -0.02}], "near_atoms_angstrom": {"O257": [0.12, -0.2, -0.39], "Ga3": [-0.01, -1.97, 0.28], "Si186": [0.53, 0.63, -1.9], "Ga21": [1.73, 0.67, 1.08], "Ga17": [-1.88, 0.64, 0.99], "O223": [0.13, 2.12, -1.55], "O230": [2.06, 0.25, -2.22], "Ga1": [-0.02, 3.06, 0.02], "N18": [-1.65, 2.52, 0.92], "N23": [1.56, 2.55, 1.02], "N39": [-1.63, -0.08, 2.73], "N40": [1.52, -0.06, 2.81], "N11": [3.22, -0.03, 0.13], "N27": [1.53, -2.63, 1.07], "N20": [-1.61, -2.66, 0.94], "O238": [-0.16, 0.08, -3.27], "N16": [-3.31, -0.16, 0.0]}, "PBEsol's initial-state changes of the near atoms' lines, with no hole, eV": {"O257 1s": 4.03, "Ga3 2p": 2.79, "Si186 2p": 2.38, "Ga21 2p": 1.86, "Ga17 2p": 1.87, "O223 1s": 1.63, "O230 1s": 1.69, "Ga1 2p": 1.39, "N18 1s": 1.44, "N23 1s": 1.4, "N39 1s": 1.41, "N40 1s": 1.38, "N11 1s": 1.45, "N27 1s": 1.61, "N20 1s": 1.74, "O238 1s": 2.64, "N16 1s": 1.4}}, {"charge": "+1", "net_spin_moment_mu_B": 0, "Fermi levels at which our DFT code's HSE06 has it lowest of the charges that stayed at the defect, in eV over the valence edge of GaN where that layer comes nearest, in a gap of 3.21 eV": [1.2, 3.1], "place": "0.6 Å into the GaN from interface 2", "new_bonds_angstrom": {"Ga1–Si186": 2.51, "Ga3–O223": 2.11, "Ga17–O223": 2.08, "Ga21–O223": 2.05}, "broken_bonds_angstrom": {"Ga1–O223": 2.96}, "atoms_with_a_hole": [{"atom": "Ga3", "which": "2.1 Å from the defect's centre", "place": "0.6 Å into the GaN from interface 2", "bonds_angstrom": {"O257": 1.779, "N27": 1.927, "N20": 1.937, "O223": 2.115}, "iao_charge": 1.0, "Ga 2p shift, eV": {"HSE06": 1.23, "r²SCAN": 1.19, "PBEsol": 1.13}, "parts_of_PBEsol's_shift_eV": {"initial_state": 0.73, "final_state": 0.4}, "change_eV": {"HSE06": 1.04, "r²SCAN": 1.01, "PBEsol": 0.95}, "parts_of_PBEsol's_change_eV": {"initial_state": 0.92, "final_state": 0.03}, "size_check_eV": 0.02}, {"atom": "Si186", "which": "1.8 Å from the defect's centre", "place": "0.9 Å into the amorphous SiO₂ from interface 2", "bonds_angstrom": {"O238": 1.594, "O230": 1.627, "O223": 1.848, "Ga1": 2.506}, "iao_charge": 1.33, "Si 2p shift, eV": {"HSE06": 0.01, "r²SCAN": -0.08, "PBEsol": -0.03}, "parts_of_PBEsol's_shift_eV": {"initial_state": 1.09, "final_state": -1.12}, "change_eV": {"HSE06": 0.8, "r²SCAN": 0.74, "PBEsol": 0.77}, "parts_of_PBEsol's_change_eV": {"initial_state": 1.33, "final_state": -0.56}, "size_check_eV": -0.03}, {"atom": "O257", "which": "2.9 Å from the defect's centre", "place": "1.2 Å into the amorphous SiO₂ from interface 2", "bonds_angstrom": {"Si184": 1.611, "Ga3": 1.779}, "bond_angles_degrees": [140], "iao_charge": -0.86, "O 1s shift, eV": {"HSE06": -0.69, "r²SCAN": -0.72, "PBEsol": -0.72}, "parts_of_PBEsol's_shift_eV": {"initial_state": 0.29, "final_state": -1.01}, "change_eV": {"HSE06": 0.74, "r²SCAN": 0.72, "PBEsol": 0.69}, "parts_of_PBEsol's_change_eV": {"initial_state": 0.7, "final_state": -0.01}, "size_check_eV": 0.01}], "near_atoms_angstrom": {"O223": [0.0, 0.03, 0.05], "Si186": [0.34, 0.96, -1.5], "Ga21": [1.62, 0.63, 1.15], "Ga3": [-0.07, -2.09, -0.01], "Ga17": [-1.78, 0.58, 0.97], "O230": [1.83, 0.48, -1.92], "O238": [-0.49, 0.22, -2.65], "O257": [-0.13, -2.26, -1.78], "Ga1": [-0.03, 2.98, -0.06], "N18": [-1.67, 2.49, 0.94], "N23": [1.53, 2.54, 1.07], "N11": [3.16, -0.05, 0.22], "N27": [1.45, -2.63, 1.05], "N39": [-1.66, -0.1, 2.78], "N40": [1.5, -0.08, 2.9], "N20": [-1.63, -2.69, 0.97], "N16": [-3.34, -0.17, 0.05]}, "PBEsol's initial-state changes of the near atoms' lines, with no hole, eV": {"O223 1s": 2.93, "Si186 2p": 1.33, "Ga21 2p": 0.86, "Ga3 2p": 0.92, "Ga17 2p": 0.84, "O230 1s": 0.93, "O238 1s": 1.01, "O257 1s": 0.7, "Ga1 2p": 0.97, "N18 1s": 0.55, "N23 1s": 0.56, "N11 1s": 0.64, "N27 1s": 0.63, "N39 1s": 0.54, "N40 1s": 0.54, "N20 1s": 0.6, "N16 1s": 0.58}}, {"charge": "−1", "net_spin_moment_mu_B": 0, "Fermi levels at which our DFT code's HSE06 has it lowest of the charges that stayed at the defect, in eV over the valence edge of GaN where that layer comes nearest, in a gap of 3.21 eV": [3.11, 3.21], "place": "0.6 Å into the GaN from interface 2", "new_bonds_angstrom": {"Ga3–Ga17": 2.61, "Ga21–Si186": 2.52}, "atoms_with_a_hole": [{"atom": "Ga3", "which": "1.8 Å from the defect's centre", "place": "0.8 Å into the GaN from interface 2", "bonds_angstrom": {"O257": 1.838, "N20": 1.996, "N27": 2.033, "Ga17": 2.611}, "iao_charge": 0.68, "Ga 2p shift, eV": {"HSE06": -0.95, "r²SCAN": -0.94, "PBEsol": -0.88}, "parts_of_PBEsol's_shift_eV": {"initial_state": -0.74, "final_state": -0.14}, "change_eV": {"HSE06": -1.14, "r²SCAN": -1.12, "PBEsol": -1.06}, "parts_of_PBEsol's_change_eV": {"initial_state": -0.55, "final_state": -0.51}, "size_check_eV": 0.01}, {"atom": "Si186", "which": "2.1 Å from the defect's centre", "place": "1.1 Å into the amorphous SiO₂ from interface 2", "bonds_angstrom": {"O238": 1.612, "O223": 1.614, "O230": 1.656, "Ga21": 2.516}, "iao_charge": 1.43, "Si 2p shift, eV": {"HSE06": -2.43, "r²SCAN": -2.44, "PBEsol": -2.27}, "parts_of_PBEsol's_shift_eV": {"initial_state": -1.07, "final_state": -1.2}, "change_eV": {"HSE06": -1.64, "r²SCAN": -1.61, "PBEsol": -1.47}, "parts_of_PBEsol's_change_eV": {"initial_state": -0.82, "final_state": -0.65}, "size_check_eV": 0.06}, {"atom": "O257", "which": "2.9 Å from the defect's centre", "place": "1.0 Å into the amorphous SiO₂ from interface 2", "bonds_angstrom": {"Si184": 1.604, "Ga3": 1.838}, "bond_angles_degrees": [129], "iao_charge": -0.86, "O 1s shift, eV": {"HSE06": -2.15, "r²SCAN": -2.14, "PBEsol": -2.08}, "parts_of_PBEsol's_shift_eV": {"initial_state": -0.91, "final_state": -1.17}, "change_eV": {"HSE06": -0.72, "r²SCAN": -0.7, "PBEsol": -0.67}, "parts_of_PBEsol's_change_eV": {"initial_state": -0.5, "final_state": -0.17}, "size_check_eV": 0.0}], "near_atoms_angstrom": {"Ga21": [1.49, 0.67, 0.71], "Ga3": [-0.28, -1.81, 0.16], "Ga17": [-1.59, 0.33, 0.9], "Si186": [0.78, 0.99, -1.69], "O238": [-0.23, 0.04, -2.52], "O257": [-0.15, -2.38, -1.58], "O223": [0.23, 2.51, -1.65], "N18": [-1.61, 2.39, 0.95], "N40": [1.48, -0.02, 2.71], "N27": [1.4, -2.56, 1.03], "Ga1": [-0.03, 3.13, 0.05], "N23": [1.56, 2.62, 1.06], "N11": [3.26, -0.02, 0.04], "Si184": [-0.05, -1.53, -2.93], "N39": [-1.72, -0.11, 2.86], "O230": [2.2, 0.63, -2.46], "N16": [-3.38, -0.2, 0.07]}, "PBEsol's initial-state changes of the near atoms' lines, with no hole, eV": {"Ga21 2p": -0.66, "Ga3 2p": -0.55, "Ga17 2p": -0.71, "Si186 2p": -0.82, "O238 1s": -0.37, "O257 1s": -0.5, "O223 1s": -0.5, "N18 1s": -0.34, "N40 1s": -0.43, "N27 1s": -0.46, "Ga1 2p": -0.54, "N23 1s": -0.69, "N11 1s": -0.62, "Si184 2p": -0.44, "N39 1s": -0.71, "O230 1s": -0.57, "N16 1s": -0.7}}], "agreement_of_the_functionals_on_the_changes": {"margin": 0.1, "all methods": {"on_each_atom's_sign": {"agree": 8, "disagree": 0}, "on_each_pair's_order": {"agree": 27, "disagree": 0, "too_close_to_tell": 1}}, "r²SCAN against HSE06": {"on_each_atom's_sign": {"agree": 8, "disagree": 0}, "on_each_pair's_order": {"agree": 27, "disagree": 0, "too_close_to_tell": 1}, "mean_difference": -0.0363, "mean_absolute_difference_as_percent_of_the_mean_size": 3.6, "mean_absolute_difference_in_changes_between_atoms_as_percent_of_their_mean_size": 3.7}, "PBEsol against HSE06": {"on_each_atom's_sign": {"agree": 8, "disagree": 0}, "on_each_pair's_order": {"agree": 27, "disagree": 0, "too_close_to_tell": 1}, "mean_difference": -0.0563, "mean_absolute_difference_as_percent_of_the_mean_size": 8.7, "mean_absolute_difference_in_changes_between_atoms_as_percent_of_their_mean_size": 9.6}}, "median minutes for one hole on 32 CPUs, with each functional starting from the last one's orbitals": {"PBEsol": 6.5, "r²SCAN": 7.3, "HSE06": 57.5}, "run_times": ["single points of the ground state in VASP, in PBEsol, then r²SCAN, then HSE06, 4 runs (268 to 269 atoms): 4,619 to 6,297 s each on 32 vCPUs (AMD EPYC).", "single points with a core hole in VASP, in PBEsol, then r²SCAN, then HSE06, 19 runs (268 to 269 atoms): 2,788 to 8,880 s each on 32 vCPUs (AMD EPYC, Intel Xeon).", "single points with a core hole in VASP, in PBEsol, then r²SCAN (268 atoms): 1,587 s on 32 vCPUs (Intel Xeon).", "single points with a core hole and no empty bands in VASP, from PBEsol's ground state, in PBEsol (268 atoms): 1,133 s on 32 vCPUs (AMD EPYC)."]}